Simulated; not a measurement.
{"formula": "LaCoZn2Ga", "space_group": "P4/mmm", "property": "optical response and colour of a metal", "method": {"name": "r²SCAN", "program": "dft", "known_error": "In our tests on 21 metals, its reflectance near 633 nm missed the measured one by 4 percentage points in the median, but by 19 to 28 in copper, TiN and AuAl₂, and in an earlier test by 38 in VN."}, "notes": ["The spectrum is that of independent particles, without local fields or spin–orbit coupling. The free electrons' damping isn't calculated, but taken as 0.1 eV. The transitions between bands are smeared by 0.1 eV, and their lifetimes, which would smooth peaks and dips, are left out.", "A reflectance is a flat surface's at normal incidence, and the colour is that of its mirror reflection in daylight. They and ε are means over polarisations. The film is free-standing and has that mean ε, and the sunlight is AM1.5G. The sphere is far smaller than the wavelength, and a value for a range is a mean over photon energy. The dip is the lowest clear local minimum from 390 to 750 nm, and its place is only rough.", "These are the figures of the magnetic order that is given, and can change much with that order. The plasma energy and colour can be far off if the moments are false. r²SCAN misplaces the f levels of La, so the transitions from or to them are unreliable.", "The lowest plasmon is taken as the first energy at which ε₁ rises through zero with an ε₂ under 2, or under 5 if that zero is sharp. The strongest peak of energy loss can lie far higher. Over 8 eV ε₁ often grazes zero, so the plasmon can be many eV wide, and another zero could have counted. Its energy hasn't been tested against measurement.", "The remaining notes are on the crystal's structure and ground state.", "r²SCAN puts the magnetic metals Cr, Fe and Co too low in energy beside many of their compounds, so one that has been made can seem unstable, most of all where that element is among its competing phases.", "r²SCAN can give a metal moments that are too large, or that the real one lacks, and can choose the wrong order."], "values": {"unscreened_plasma_energy_of_free_electrons_eV": 2.93, "least_unscreened_plasma_energy_over_polarisations_eV": 2.85, "polarisation_of_plasmon_and_onset": "none, as they are those of the mean ε", "lowest_plasmon_eV": 13.15, "interband_onset_eV": null, "reflectance_percent": {"450 nm": 45, "550 nm": 51, "633 nm": 51, "650 nm": 50}, "permittivity_at_633_nm": {"ε1": 6.5, "ε2": 21}, "dip_in_reflectance": {"wavelength_nm": 470, "reflectance_percent": 44}, "interband_ε2": {"0.5 eV": 20, "0.75 eV": 15, "1 eV": 13, "1.25 eV": 16, "1.5 eV": 22, "2 eV": 21, "3 eV": 16, "5 eV": 8.9}, "colour_CIELAB": {"L*": 76, "a*": 0, "b*": 5, "C*": 5}, "sunlight_absorbed_by_an_opaque_piece_percent": 51, "daylight_through_a_10_nm_film_percent": 24, "width_of_hyperbolic_range_eV": 0.0, "absorption_of_a_small_sphere_in_water_um2_per_um3": {"400 to 700 nm": 13, "700 to 1350 nm": 4.1}, "mean_interband_ε2_from_800_to_2500_nm": 16}, "structure": {"cell": {"a": 4.606, "c": 4.52}, "sites": [["La", "1a", 0, 0, 0], ["Co", "1d", 0.5, 0.5, 0.5], ["Zn", "2e", 0, 0.5, 0.5], ["Ga", "1c", 0.5, 0.5, 0]], "relaxed_in": "r²SCAN", "starting_structure": "a calculated one from the Alexandria database"}, "ground_state": {"method": "r²SCAN", "program": "dft", "energy_above_hull_meV_per_atom": 131, "magnetic_order": "ferromagnetic"}, "notes_on_the_results": {"notes": ["The free electrons' plasma energy is 2.93 eV (2.8 across c and 3.1 along c). The mean ε₁ first rises through zero at 0.65 eV, but with an ε₂ of 19 that is too damped to count as a plasmon. The lowest zero that is sharp, or has little loss, is the plasmon at 13.15 eV.", "Up to 8 eV, the mean ε₂ of the transitions between bands has a local peak of 24 at 1.6 eV. It is already over 1 at 0.3 eV, the lowest energy that is looked at, so no onset is given. A clear window, in which it stays under 1 just above the plasmon, is looked for only where the plasmon lies under 5 eV.", "At 633 nm, depending on the polarisation, it reflects 51% across c and 49% along c, a contrast of 2 points.", "The absorption of a small sphere of it in water has no strong, clear peak between 0.5 and 5 eV, but rises to 59 μm² per μm³ by 5 eV. The sphere's plasmon needs ε₁ near −3.5 and a small ε₂.", "From 2.97 eV to 3.47 eV, ε₁ is negative for one polarisation and positive for another, and that is the widest of several such stretches. But to count as hyperbolic it has to be larger in size than ε₂ in both, and no such range is 0.05 eV wide. Within that stretch it comes nearest at 3.20 eV, where ε is 1.9 + 14i across c and −2.4 + 14i along c."]}, "run_times": {"this_property": ["r²SCAN single point with independent-particle optics (5 atoms, 896 k-points, 448-point k-mesh for the optics, 80 bands, k·p interpolation between the k-points, spin-polarised): 75 s on 4 vCPUs (AMD EPYC)."]}}